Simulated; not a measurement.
{"formula": "Cu3Sn", "space_group": "Pmmn", "property": "phonon spectrum", "method": {"name": "harmonic phonons by finite displacements in r²SCAN", "program": "The DFT code for the forces and phonopy 4.13 for the interpolation, with our own scripts for the force constants and sums", "known_error": "In our tests on crystals that r²SCAN makes metals without moments, the entropy at 298 K was typically 2% from the measured one and at worst 13% too low (13 crystals), the highest optical frequency at Γ, without any longitudinal shift, typically 4% and at worst 14% (14), and the zone's boundary wasn't tested."}, "notes": ["The force constants are from frozen waves at 10 distinct wavevectors, on a superlattice that is at least 10 Å across.", "The electrons are smeared by 0.15 eV, which weakens any anomaly that comes from the Fermi surface.", "The sums over the modes are given whether or not the crystal survives to each temperature, and leave out anharmonicity, thermal expansion and the electrons' part.", "The k-points can move a metal's low modes far: in our tests a denser mesh raised one by half in one metal, and made a large imaginary one real in another.", "An instability that the Fermi surface causes between the calculated wavevectors could be missed, as could a weak one to a uniform strain.", "The Debye temperature is that of a Debye spectrum with the same mean frequency, and can lie far from the usual one, which rests on the sound waves.", "The dispersion's lines are in the reciprocal axes of the conventional cell, and run from Γ up to the wave that doubles the primitive cell. A point with * is interpolated, which is least sure for the lowest branches, and can make a real mode imaginary.", "Wavevectors q are in the reciprocal axes of the conventional cell.", "The values leave out spin–orbit coupling.", "The remaining notes are on the crystal's structure and ground state.", "r²SCAN puts grey tin, the reference for Sn, about 0.1 eV per atom too far below white tin, the metal (against the real difference in Mehl et al., arXiv:2010.07168). So a metal's formation energy can be about 0.1 eV too high for each Sn atom, as our fit to measured intermetallics also finds, with a wide scatter. That changes its energy above the hull only where elemental Sn is a competing phase."], "caution": "The crystal's structure or ground state is in some doubt; see the notes after the results.", "values": {"has_imaginary_modes": false, "highest_frequency_cm-1": 219, "optical_frequencies_at_gamma_cm-1": [93, 101, 101, 102, 108, 108, 113, 118, 119, 139, 140, 154, 154, 164, 167, 173, 177, 184, 187, 192, 219], "frequencies_at_zone_boundary_cm-1": {"q = (0, 0, 1/2)": [52, 67, 72, 73, 79, 98, 107, 111, 113, 117, 124, 128, 134, 138, 149, 154, 158, 169, 171, 180, 181, 195, 203, 203], "q = (0, 1/2, 0)": [54, 54, 66, 66, 94, 94, 116, 116, 124, 124, 127, 127, 133, 133, 149, 149, 150, 150, 166, 166, 183, 183, 204, 204], "q = (1/2, 1/2, 0)": [56, 56, 78, 78, 100, 100, 102, 102, 110, 110, 128, 128, 144, 144, 152, 152, 169, 169, 174, 174, 185, 185, 201, 201], "q = (0, 1/2, 1/2)": [61, 61, 80, 80, 84, 84, 97, 97, 118, 118, 131, 131, 149, 149, 162, 162, 166, 166, 175, 175, 180, 180, 190, 190], "q = (1/2, 1/2, 1/2)": [65, 65, 88, 88, 93, 93, 112, 112, 113, 113, 119, 119, 129, 129, 132, 132, 175, 175, 184, 184, 192, 192, 195, 195], "q = (1/2, 0, 1/2)": [67, 67, 79, 79, 92, 92, 107, 107, 115, 115, 119, 119, 129, 129, 133, 133, 170, 170, 184, 184, 191, 191, 212, 212], "q = (1/2, 0, 0)": [76, 76, 80, 80, 81, 81, 106, 106, 123, 123, 131, 131, 136, 136, 138, 138, 159, 159, 177, 177, 202, 202, 205, 205]}, "dispersion_cm-1": {"(ζ, 0, 0)": {"ζ = 0": [0, 0, 0, 93, 101, 101, 102, 108, 108, 113, 118, 119, 139, 140, 154, 154, 164, 167, 173, 177, 184, 187, 192, 219], "ζ = 1/8*": [23, 24, 46, 90, 92, 101, 104, 107, 111, 113, 121, 124, 132, 137, 154, 156, 161, 166, 166, 180, 189, 193, 196, 215], "ζ = 1/4*": [45, 46, 81, 83, 90, 98, 103, 108, 109, 112, 124, 126, 133, 136, 147, 148, 153, 168, 173, 187, 193, 202, 202, 203], "ζ = 3/8*": [64, 65, 76, 81, 88, 93, 105, 111, 115, 125, 127, 129, 131, 137, 139, 140, 146, 172, 177, 184, 196, 199, 204, 206], "ζ = 1/2": [76, 76, 80, 80, 81, 81, 106, 106, 123, 123, 131, 131, 136, 136, 138, 138, 159, 159, 177, 177, 202, 202, 205, 205]}, "(0, ζ, 0)": {"ζ = 0": [0, 0, 0, 93, 101, 101, 102, 108, 108, 113, 118, 119, 139, 140, 154, 154, 164, 167, 173, 177, 184, 187, 192, 219], "ζ = 1/8*": [14, 18, 34, 91, 95, 98, 106, 107, 112, 115, 115, 126, 137, 141, 149, 154, 163, 165, 177, 178, 181, 185, 192, 218], "ζ = 1/4*": [27, 35, 64, 80, 89, 99, 103, 107, 116, 119, 121, 132, 134, 140, 145, 150, 159, 162, 173, 177, 180, 188, 190, 215], "ζ = 3/8*": [41, 51, 67, 78, 86, 98, 109, 112, 119, 123, 126, 131, 132, 142, 143, 149, 154, 157, 165, 173, 179, 187, 196, 210], "ζ = 1/2": [54, 54, 66, 66, 94, 94, 116, 116, 124, 124, 127, 127, 133, 133, 149, 149, 150, 150, 166, 166, 183, 183, 204, 204]}, "(0, 0, ζ)": {"ζ = 0": [0, 0, 0, 93, 101, 101, 102, 108, 108, 113, 118, 119, 139, 140, 154, 154, 164, 167, 173, 177, 184, 187, 192, 219], "ζ = 1/8*": [18, 19, 33, 90, 90, 100, 103, 107, 115, 117, 119, 122, 137, 140, 152, 154, 164, 170, 173, 176, 181, 190, 191, 218], "ζ = 1/4*": [34, 37, 61, 85, 86, 95, 102, 105, 114, 118, 122, 132, 133, 144, 147, 154, 165, 171, 172, 178, 180, 185, 197, 214], "ζ = 3/8*": [46, 54, 70, 82, 85, 100, 103, 104, 113, 115, 124, 132, 133, 141, 151, 154, 160, 168, 172, 181, 181, 188, 201, 209], "ζ = 1/2": [52, 67, 72, 73, 79, 98, 107, 111, 113, 117, 124, 128, 134, 138, 149, 154, 158, 169, 171, 180, 181, 195, 203, 203]}}, "density_of_states": {"bin_width_cm-1": 20, "percent_of_modes": [0, 1, 4, 9, 11, 16, 18, 11, 11, 14, 5]}, "mean_frequency_cm-1": 132, "mean_frequency_by_element_cm-1": {"Cu": 134, "Sn": 128}, "debye_temperature_of_the_mean_frequency_K": 254, "widest_gap_cm-1": 0, "zero_point_energy_meV_per_atom": 24.6, "vibrational_free_energy_meV_per_atom": {"50 K": 24, "100 K": 19, "200 K": -4, "298 K": -38, "600 K": -188, "1000 K": -446}, "vibrational_entropy_J_per_K_mol_atoms": {"50 K": 4.4, "100 K": 14.2, "200 K": 28.9, "298 K": 38.3, "600 K": 55.4, "1000 K": 68.0}, "isochoric_heat_capacity_J_per_K_mol_atoms": {"50 K": 9.4, "100 K": 18.4, "200 K": 23.0, "298 K": 24.0, "600 K": 24.7, "1000 K": 24.9}, "isochoric_specific_heat_at_298_K_J_per_g_K": 0.311, "mean_on_site_force_constant_N_per_m": {"Cu": 74, "Sn": 131}, "rms_displacement_along_one_axis_at_298_K_Å": {"Cu": 0.103, "Sn": 0.085}, "rms_displacement_along_one_axis_at_0_K_Å": {"Cu": 0.048, "Sn": 0.037}, "rms_displacement_by_axis_at_298_K_Å": {"Cu": {"a": 0.091, "b": 0.105, "c": 0.11}, "Sn": {"a": 0.085, "b": 0.081, "c": 0.088}}}, "measured": ["Measured: heat capacity 101 J/(mol K) (orthorhombic Cu3Ti type)."], "structure": {"origin_choice": 2, "cell": {"a": 4.288, "b": 5.46, "c": 4.792}, "sites": [["Cu", "2a", 0.25, 0.25, 0.201], ["Cu", "4e", 0.25, 0.503, 0.6553], ["Sn", "2b", 0.25, 0.75, 0.1578]], "relaxed_in": "r²SCAN", "starting_structure": "a calculated one from the Materials Project"}, "ground_state": {"method": "r²SCAN", "program": "dft", "energy_above_hull_meV_per_atom": 32, "magnetic_order": "none"}, "notes_on_the_results": {"notes": ["The zone's boundary is listed only where a wave doubles the cell. The softest mode there has 65% of its kinetic energy on Cu and 35% on Sn, and moves the atoms mostly along b. Cu moves furthest.", "The spectrum has no gap wider than 6 cm⁻¹.", "The remaining notes are on the crystal's structure and ground state.", "Another structure of this formula, one from the Materials Project in space group P6_3/mmc, lies 5 meV per atom below the crystal."]}, "run_times": {"this_property": ["r²SCAN single point (8 atoms, 864 k-points): 28 s on 4 vCPUs (AMD EPYC).", "r²SCAN single point, 47 runs: from 23 s (8 atoms, 864 k-points) to 4.7 min (32 atoms, 216 k-points) on 16 vCPUs, summing to 77 min.", "phonopy, phonon spectrum and thermal properties from given force constants (8 atoms): 1 s on 4 vCPUs (AMD EPYC).", "phonopy, phonon density of states from given force constants (8 atoms): 2 s on 4 vCPUs (AMD EPYC).", "phonopy, phonon dispersion from given force constants (8 atoms): 2 s on 4 vCPUs (AMD EPYC).", "Together these used 20 vCPU-hours."]}}